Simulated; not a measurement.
{"formula": "BaGa2UCl8", "space_group": "Pmmm", "property": "magnetic ground state among collinear orders", "method": {"name": "r²SCAN+rVV10", "program": "dft", "known_error": "On compounds of Ce, Yb and the actinides in our tests, it told rightly whether a magnet has a net moment or is an antiferromagnet in 29 of 41, and gave moments to 30 of 43 that have no magnetic order. Its competing phases and elements may have used any of our builds. Put on one zero, their energies agreed within 0.13 meV per atom in nine of ten, but about one magnetic run in fifty ended in another state."}, "notes": ["The moments are spins alone, and a site's is that within a sphere whose radius is about 0.4 of its atom's shortest bond.", "The values with spin–orbit coupling rest on a further run, with no atom moved and the spins started along c. All the others leave it out. A small change in an actinide's spin doesn't show that the coupling matters little.", "A partly filled 5f shell has several states in r²SCAN, and a calculation can end in one that is up to 0.1 eV per atom above the lowest, with another gap and another ranking of the magnetic orders. In our tests against measurement, r²SCAN bound uranium's fluorides and chlorides too strongly, by 0.06 to 0.24 eV per atom, and most at its highest valences.", "The moments on uranium are the spins alone, without the orbital moment, which opposes the spin and is usually as large or larger. The real moments on uranium, and their order, may be quite different, or they may vanish.", "r²SCAN puts the filled 5f levels of uranium too high and the empty ones too low, so the real gap may be much wider than r²SCAN's, as it was by 1.5 to 2 eV in our tests of three dioxides.", "With spin–orbit coupling a gap in r²SCAN+rVV10 is usually too narrow, so it needn't be nearer the real one than the gap without."], "caution": "Some of these results are doubtful; see the notes after them.", "structure": {"cell": {"a": 4.901, "b": 7.141, "c": 9.637}, "sites": [["Ba", "1a", 0, 0, 0], ["Ga", "2t", 0.5, 0.5, 0.2407], ["U", "1c", 0, 0, 0.5], ["Cl", "2o", 0.5, 0.2606, 0], ["Cl", "2p", 0.5, 0.2131, 0.5], ["Cl", "4u", 0, 0.2351, 0.2804]], "relaxed_in": "r²SCAN+rVV10", "starting_structure": "a calculated one from the Alexandria database"}, "values": {"magnetic_order": "ferromagnetic", "kind_of_order_is_decided_in_this_method": false, "net_moment_μB_per_formula_unit": 2.0, "magnetisation_T": 0.069, "site_moments_μB": {"U": 1.91}, "with_spin_orbit": {"sizes_of_spin_moments_μB": {"U": 1.81}, "net_spin_moment_μB_per_formula_unit": 1.91}, "without_it_on_the_same_k_points": {"sizes_of_spin_moments_μB": {"U": 1.91}, "net_spin_moment_μB_per_formula_unit": 2.0}, "list_of_orders": [{"order": "parallel spins", "energy_meV_per_magnetic_atom": 0}, {"order": "spins opposed in none of the U–U pairs at 4.90 Å, none at 7.14 Å and all at 9.64 Å", "energy_meV_per_magnetic_atom": 0.0}, {"order": "spins opposed in none of the U–U pairs at 4.90 Å, all at 7.14 Å and none at 9.64 Å", "energy_meV_per_magnetic_atom": 0.1}, {"order": "spins opposed in none of the U–U pairs at 4.90 Å, all at 7.14 Å and all at 9.64 Å", "energy_meV_per_magnetic_atom": 0.2}, {"order": "spins opposed in all of the U–U pairs at 4.90 Å, all at 7.14 Å and none at 9.64 Å", "energy_meV_per_magnetic_atom": 1.9}]}, "ground_state": {"method": "r²SCAN+rVV10", "program": "dft", "energy_above_hull_meV_per_atom": 132}, "notes_on_the_results": {"notes": ["By their coarse meshes of k-points, the list's energies can be several meV off.", "The crystal's relaxation moved far from the starting structure.", "The crystal's relaxation began in space group P2/m with 12 atoms in the primitive cell, and ended within 0.03 Å of the higher symmetry of space group Pmmm.", "The crystal's strongest bonds, judged by their lengths, formed layers before its relaxation, and now form a three-dimensional network.", "The magnetic order is undecided, since the lowest states are too close to rank with confidence. One of them has opposed spins and no net moment, and the values are for another.", "This is the lowest state found from 13 collinear starts. The list's distances and energies, per U, are from rougher runs with fewer k-points, on the structure relaxed from parallel spins. With the two compared states relaxed and with the full k-points, the best other state lies within 0.1 meV per U of it. The gap depends on the order: in r²SCAN+rVV10 and on the same k-points, another state, with opposed spins and no net moment, has a gap that is 0.06 eV wider. In the rougher runs, an opposed order at +2.1 meV per U has a gap in r²SCAN+rVV10 that is 0.22 eV wider than parallel spins'. The list leaves out further states, from +1.9 up."]}}